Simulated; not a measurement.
{"material": "4 layers of MoSe₂, stacked as AbA BcB CaC AbA", "series": ["4 layers of MoSe₂: the stacking changes", "MoSe₂ in rhombohedral (ABC) stacking: the number of layers changes"], "method": "Plane-wave PAW DFT in VASP, with static nuclei and a dipole correction, for a free-standing stack. It's relaxed in r²SCAN+rVV10 at 380 eV and 12×12 k-points, and again in each of rev-vdW-DF2, optB86b-vdW and LDA, on that method's own lattice. The lattice is the lone layer's. HSE06-D3(BJ) gives single points on the r²SCAN+rVV10 structures, at 350 eV and 6×6 k-points. Levels are generalised Kohn–Sham ones, on the mesh and the lines of symmetry, or for HSE06 on its mesh and at the main method's edges and valleys. Spin–orbit coupling is left out unless it's named, and starts with spin were tried in r²SCAN+rVV10. Each layer's type of structure is assumed, and it may never have been made in that form. The stacking is chosen, and keeps its threefold symmetry. It needn't be the lowest. The FFT grids are set by hand, so that compared runs share them, and VASP warns wherever one is under its accurate size.", "definitions": "A stacking's letters are its planes' sites from the bottom, with capitals for the anions and a space between layers. Two layers are parallel if the sites run the same way from the first plane of each to its second. The binding energy is against the layers alone on the same lattice, per area of one interface, and a spacing is between the facing planes of atoms. The potential's step is the electrostatic potential in the vacuum above less that below, and so is positive where the dipole points up. An electron's vacuum level is that much higher below than above. The polarisation is the dipole per area, which is ε₀ times the step. The moved electrons are those that cross the middle of a gap as the layers are put together.", "known_errors": ["Against measurements, r²SCAN+rVV10's mean absolute error, as a share of their mean, is 16% for the steps of BN's and four dichalcogenides' parallel stacks of 2 to 6 layers (chiefly Wang et al., arXiv:2108.07659, and Cao et al., arXiv:2407.20303; 14 values, mostly too low; 18% in changes between like cases, with 13 of 16 the right way; mark met); 0.3% for hexagonal layers' lattice constants, against their bulk crystals' (11 values, mostly too high; 2.2% in changes between like cases, with 53 of 53 the right way; mark met); 1.6% for the distances between layers' middles, against their bulk crystals' (13 values, mostly too high; 3.4% in changes between like cases, with 67 of 67 the right way; mark met). The marks are our own, and were set beforehand.", "r²SCAN+rVV10's steps are 10% off measured ones in bilayers and 20% in thicker stacks, for BN and dichalcogenides. It puts MoS₂'s above those of WS₂, MoSe₂ and WSe₂, where the one study of all four puts it lowest.", "The LDA has no long-range dispersion. Its binding energies in an early sample of bilayers differ from r²SCAN+rVV10's by 34% (144 cases, mostly below, and 50% at worst).", "Band edges and gaps weren't checked against measurements. These methods' gaps, HSE06's included, are usually under a free layer's quasiparticle gap."], "layers": [{"layer": "MoSe₂", "structure": "trigonal prismatic (H)", "r²SCAN+rVV10": {"own_lattice_constant_A": 3.302, "strain_percent": 0.0, "size_of_its_own_step_V": 0.0}}], "each_layer_against_the_one_below": ["parallel", "parallel", "parallel"], "lattice_constant_A": {"r²SCAN+rVV10": 3.302, "rev-vdW-DF2": 3.294, "optB86b-vdW": 3.291, "LDA": 3.244}, "binding_energy_meV_per_A2": {"r²SCAN+rVV10": 21.7, "LDA": 12.91}, "spacings_from_the_bottom_A": {"r²SCAN+rVV10": [3.251, 3.244, 3.252], "rev-vdW-DF2": [3.154, 3.154, 3.154], "optB86b-vdW": [3.167, 3.167, 3.167], "LDA": [3.039, 3.044, 3.04]}, "potential's_step_mV": {"r²SCAN+rVV10": -148.1, "rev-vdW-DF2": -164.8, "optB86b-vdW": -157.3, "LDA": -208.0, "HSE06-D3(BJ)": -143.1}, "methods_agree_on_its_sign": "yes", "polarisation_pC_per_m": {"r²SCAN+rVV10": -1.311, "rev-vdW-DF2": -1.459, "optB86b-vdW": -1.393, "LDA": -1.842, "HSE06-D3(BJ)": -1.267}, "rise_of_the_mean_potential_at_the_atoms_from_each_layer_to_the_next_mV": {"r²SCAN+rVV10": [-40.6, -49.8, -55.6], "rev-vdW-DF2": [-43.5, -55.0, -63.6], "rev-vdW-DF2 with spin–orbit coupling": [-43.7, -55.0, -63.4], "optB86b-vdW": [-42.1, -52.5, -60.2], "LDA": [-53.6, -69.1, -81.3], "HSE06": [-38.9, -48.1, -54.3]}, "electrons_moved_up_across_each_gap_1e12_per_cm2": {"r²SCAN+rVV10": [1.41, 1.51, 1.56]}, "gap_eV": {"r²SCAN+rVV10": 1.117, "rev-vdW-DF2": 0.924, "rev-vdW-DF2 with spin–orbit coupling": 0.901, "optB86b-vdW": 0.951, "LDA": 0.828, "HSE06": 1.537}, "valence_and_conduction_edges_against_the_vacuum_above_eV": {"r²SCAN+rVV10": [-5.307, -4.191], "rev-vdW-DF2": [-5.304, -4.381], "rev-vdW-DF2 with spin–orbit coupling": [-5.288, -4.387], "optB86b-vdW": [-5.268, -4.317], "LDA": [-5.272, -4.445], "HSE06": [-5.506, -3.969]}, "their_places": {"r²SCAN+rVV10": ["Γ, with 4%, 27%, 50% and 19% on the layers from the bottom", "0.56 of the way from Γ to K, with 28%, 42%, 24% and 6% on the layers from the bottom"], "rev-vdW-DF2 with spin–orbit coupling": ["Γ, with 3%, 24%, 52% and 21% on the layers from the bottom", "0.56 of the way from Γ to K, with 30%, 42%, 23% and 6% on the layers from the bottom"], "HSE06": ["Γ, with 4%, 28%, 49% and 18% on the layers from the bottom", "0.56 of the way from Γ to K, with 27%, 42%, 25% and 6% on the layers from the bottom"]}, "r²SCAN+rVV10_structure": {"cell_A": [[2.8598, -1.6511, 0.0], [2.8598, 1.6511, 0.0], [0.0, 0.0, 37.0]], "fractional_positions": {"Se": "0.0000 0.0000 0.1887; 0.0000 0.0000 0.2785; 0.3333 0.3333 0.3664; 0.3333 0.3333 0.4562; 0.6667 0.6667 0.5438; 0.6667 0.6667 0.6336; 0.0000 0.0000 0.7215; 0.0000 0.0000 0.8113", "Mo": "0.3333 0.3333 0.2336; 0.6667 0.6667 0.4112; 0.0000 0.0000 0.5887; 0.3333 0.3333 0.7664"}}, "run_times": ["r²SCAN+rVV10 relaxation in VASP, 3 runs (3 atoms): 43 to 107 s each on 8 vCPUs (AMD EPYC).", "r²SCAN+rVV10 relaxation in VASP (12 atoms): 427 s on 16 vCPUs (AMD EPYC).", "r²SCAN+rVV10 single point and bands in VASP (12 atoms): 316 s on 32 vCPUs (Intel Xeon).", "rev-vdW-DF2 relaxation in VASP, 3 runs (3 to 12 atoms): 55 to 513 s each on 8 vCPUs (AMD EPYC).", "rev-vdW-DF2 single point and bands in VASP (12 atoms): 150 s on 16 vCPUs (AMD EPYC).", "rev-vdW-DF2 single point and bands with spin–orbit coupling in VASP (12 atoms): 524 s on 32 vCPUs (AMD EPYC).", "optB86b-vdW relaxation in VASP, 3 runs (3 to 12 atoms): 57 to 545 s each on 8 vCPUs (AMD EPYC).", "optB86b-vdW single point and bands in VASP (12 atoms): 164 s on 16 vCPUs (AMD EPYC).", "LDA relaxation in VASP, 3 runs (3 to 12 atoms): 30 to 518 s each on 8 vCPUs (AMD EPYC).", "LDA single point and bands in VASP (12 atoms): 166 s on 16 vCPUs (AMD EPYC).", "r²SCAN+rVV10 single points with spin in VASP (12 atoms): 797 s on 16 vCPUs (AMD EPYC).", "r²SCAN+rVV10 single points of the layers, together and alone, in VASP (12 atoms): 434 s on 16 vCPUs (AMD EPYC).", "HSE06-D3(BJ) single point in VASP (12 atoms): 1,125 s on 32 vCPUs (AMD EPYC)."]}